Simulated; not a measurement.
{"formula": "Rb2NiPd3F12", "space_group": "C2", "property": "relaxed structure and formation energy", "method": {"name": "r²SCAN+U (U = 2.4 eV on Ni)", "program": "dft", "known_error": "On oxides and halides with a U in our tests, it missed measured formation enthalpies by 0.03 eV per atom and volumes by 1% on average. Its competing phases and elements may have used any of our builds. Put on one zero, their energies agreed within 0.13 meV per atom in nine of ten, but about one magnetic run in fifty ended in another state."}, "notes": ["A learned potential took the relaxation's first steps, and DFT finished it. No distortion of lower symmetry was looked for, except any that an order of spins or orbitals brings, so the crystal may be unstable against one.", "The hull is built from a list of measured and predicted phases of these elements, in the same method. Most of those were relaxed by a learned potential and then loosely by DFT, which in a few left the potential's cell as it was.", "The energies of the metals with a U, and of O₂, F₂ and Cl₂, each have a shift that is fitted to measured formation enthalpies.", "In our tests on fluorides of Cr and Co, the method favoured the metal's higher valence by about 0.2 eV per metal atom, which bears on the energy above the hull.", "A label such as Pd1 counts that element's sites, in the structure's order.", "The formation energy is relative to bcc Rb, Ni's fitted energy, fcc Pd (ferromagnetic in r²SCAN, unlike the real metal; the moments lower that metal by about 10 meV per Pd atom) and F₂'s fitted energy.", "Our list of phases has no other structure of this formula, so none was compared.", "Its gap is called direct or indirect in the zone of the magnetic cell, which is twice as large as the crystal's primitive cell and folds its bands.", "r²SCAN+U can choose the wrong magnetic order, or give one to a crystal that really has none."], "caution": "Some of these results are doubtful; see the notes after them.", "structure": {"cell": {"a": 12.549, "b": 7.907, "c": 7.262, "beta": 125.13}, "sites": [["Rb", "4c", 0.1323, 0, 0.9107], ["Ni", "2a", 0, 0.5448, 0], ["Pd", "2b", 0, 0.5449, 0.5], ["Pd", "4c", 0.2496, 0.2956, 0.4987], ["F", "4c", 0.0903, 0.5514, 0.8524], ["F", "4c", 0.1157, 0.7383, 0.1855], ["F", "4c", 0.1185, 0.3553, 0.1839], ["F", "4c", 0.1304, 0.7583, 0.5891], ["F", "4c", 0.1331, 0.3356, 0.5931], ["F", "4c", 0.1715, 0.0455, 0.3932]], "relaxed_in": "r²SCAN+U (U = 2.4 eV on Ni)", "before_relaxation": {"source": "a calculated one from the Alexandria database", "space_group": "R-3m", "cell": {"a": 7.852, "c": 17.672}, "sites": [["Rb", "6c", 0, 0, 0.3517], ["Ni", "3a", 0, 0, 0], ["Pd", "9d", 0.5, 0, 0.5], ["F", "18h", 0.1254, 0.8746, 0.1946], ["F", "18h", 0.1293, 0.8707, 0.9436]]}}, "values": {"formation_energy_eV_per_atom": -1.994, "energy_above_hull_meV_per_atom": 43, "band_gap_eV": 0.87, "gap_is_direct": true, "least_direct_gap_eV": 0.87, "density_g_per_cm3": 4.38, "volume_Å3_per_atom": 16.37, "magnetic_order": "antiferromagnetic", "kind_of_order_is_decided_in_this_method": false, "net_moment_μB_per_formula_unit": 0.0, "dimensions_of_bonding": 3, "is_polar": true, "nearest_neighbours_Å": {"Ni–F": 1.96, "Pd–F": 1.96, "Rb–F": 2.89}, "neighbours": {"Rb": "10 F at 2.89 to 3.58 Å [3 more F at 3.71 to 3.75 Å]", "Ni": "6 F (2 at 1.96, 2 at 1.99 and 2 at 2.00 Å) [NiF₆ octahedron, angles 80 to 99°]", "Pd1": "6 F (2 at 2.12, 2 at 2.16 and 2 at 2.17 Å) [PdF₆ octahedron, angles 78 to 101°]", "Pd2": "6 F at 1.96 to 2.15 Å [PdF₆ octahedron, angles 83 to 97°]", "F1": "1 Ni at 1.96 Å, 1 Pd at 2.12 Å (Ni–F–Pd 126°) and 1 Rb at 2.89 Å", "F2": "1 Pd at 1.96 Å, 1 Ni at 2.00 Å (Pd–F–Ni 140°) and 2 Rb at 2.96 and 3.46 Å", "F3": "1 Pd at 1.96 Å, 1 Ni at 1.99 Å (Pd–F–Ni 140°) and 1 Rb at 3.50 Å", "F4": "2 Pd at 1.97 and 2.17 Å (127° apart) and 1 Rb at 3.01 Å", "F5 and F6": "2 Pd at 1.96 to 2.16 Å (128 to 134° apart) and 2 Rb at 3.14 to 3.52 Å"}, "shortest_distances_of_other_pairs_Å": {"Ni–Pd": 3.63, "Pd–Pd": 3.71, "Rb–Pd": 3.99}, "lowest_mixture_of_other_formulas": [{"formula": "Rb2PdF6", "space_group": "Fm-3m", "share_of_atoms": 0.5, "formation_energy_eV_per_atom": -2.354, "structure_is_from": "the Materials Project"}, {"formula": "PdF2", "space_group": "Pa-3", "share_of_atoms": 0.333, "formation_energy_eV_per_atom": -1.426, "structure_is_from": "the Materials Project"}, {"formula": "NiF2", "space_group": "P4_2/mnm", "share_of_atoms": 0.167, "formation_energy_eV_per_atom": -2.309, "structure_is_from": "the Materials Project"}], "energy_above_that_mixture_meV_per_atom": 43}, "notes_on_the_results": {"notes": ["The crystal's relaxation began in space group R-3m with 18 atoms in the primitive cell, and didn't keep that symmetry.", "Through its 6 F, Ni shares corners with 6 Pd. Through its 6 F, each Pd shares corners with 2 Ni and 4 Pd (Pd–F–Pd 127 to 134°). That count leaves out Rb.", "The PdF₂ in the mixture lies 2 meV per atom below its usual form, which is in space group P4_2/mnm (COD 2310524).", "The magnetic order is undecided, since the lowest states are too close to rank with confidence.", "Against the structure on which the magnetic orders were first compared, the lowest one's relaxation strains the crystal by up to 5.0% and shifts atoms by up to 0.33 Å.", "Occupations of the d shells' natural orbitals, out of 1 for each spin, with U = 2.4 eV on Ni: Ni, majority 1.00 × 3, 0.99 × 2 and minority 1.00 × 2, 0.99, 0.12, 0.10.", "The crystal has moments on Pd, which has no U, and in our tests on such compounds the gap in r²SCAN+U was typically a third of HSE06's."]}, "run_times": {"relaxation_and_ground_state": ["The learned potential PET-OMat, first guess at the structure, which DFT may not use (18 atoms): 9 s on 4 vCPUs (Intel Xeon).", "r²SCAN+U single point, 5 runs (18 atoms): from 22 s (98 k-points, spin-polarised, light settings) to 54 s (3×3×3 k-mesh, spin-polarised) on 4 vCPUs (Intel Xeon), summing to 2.5 min.", "r²SCAN+U single point, 13 runs (spin-polarised): from 7 s (18 atoms, 98 k-points, light settings) to 1.9 min (36 atoms, 64 k-points, light settings) on 16 vCPUs, summing to 11 min.", "r²SCAN+U search for the lowest filling of the orbitals (18 atoms, 2×2×2 k-mesh, spin-polarised, light settings): 2.3 min on 4 vCPUs (Intel Xeon).", "r²SCAN+U relaxation, 3 runs (spin-polarised): from 57 s (18 atoms, 5×5×5 k-mesh, 6 steps) to 6.3 min (36 atoms, 72 k-points, 15 steps) on 16 vCPUs (Intel Xeon), summing to 8.4 min.", "r²SCAN+U single point with band energies, 3 runs (36 atoms, 72 k-points, spin-polarised): from 1.8 min (bands at 10 k-points) to 3.5 min (bands at 98 k-points) on 16 vCPUs (Intel Xeon), summing to 8.6 min.", "Together these used 7.7 vCPU-hours."]}}